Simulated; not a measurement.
{"formula": "NbPtGe", "space_group": "Pnma", "property": "electric field gradients and quadrupole couplings", "method": {"name": "r²SCAN", "program": "dft", "known_error": "These runs use's own PAW data, which differ from the ground state's."}, "notes": ["The gradients are for atoms at rest. Vzz is the tensor's principal value of largest size. A coupling is the size of eQVzz/h, for the isotope's tabulated quadrupole moment Q (Stone, IAEA, INDC(NDS)-0833, 2021).", "Spin–orbit coupling is left out, which can move the gradients at and beside Pt. In our tests it moved some heavy elements' by next to nothing, and Bi's in Bi₂Se₃ by over half.", "We haven't compared a gradient at Pt with measurement, so the known error doesn't cover it."], "caution": "Some of these results are doubtful; see the notes after them.", "structure": {"cell": {"a": 6.523, "b": 3.905, "c": 7.554}, "sites": [["Nb", "4c", 0.0271, 0.25, 0.1641], ["Pt", "4c", 0.1543, 0.25, 0.5657], ["Ge", "4c", 0.268, 0.25, 0.8735]], "relaxed_in": "r²SCAN", "starting_structure": "a calculated one from the Materials Project"}, "values": {"sites": {"Nb": {"Vzz_1e21_V_per_m2": 2.49, "asymmetry": 0.47, "isotope": "93Nb", "quadrupole_coupling_size_MHz": 19.3, "highest_NQR_line_MHz": 3.15}, "Pt": {"Vzz_1e21_V_per_m2": -3.87, "asymmetry": 0.19, "Vzz_axis": "at 65° to its shortest bond (to Ge)"}, "Ge": {"Vzz_1e21_V_per_m2": 2.32, "asymmetry": 0.29, "isotope": "73Ge", "quadrupole_coupling_size_MHz": 11.0, "highest_NQR_line_MHz": 1.82}}}, "ground_state": {"method": "r²SCAN", "program": "dft", "energy_above_hull_meV_per_atom": 0, "magnetic_order": "none"}, "notes_on_the_results": {"notes": ["By Löwdin's projections in the DFT code, Pt's d orbitals hold 8.95 electrons, and dxy + dx²−y² − (dxz + dyz)/2 − dz² is +0.04, with z along the axis of Vzz. These counts move charge from anions to cations, so they compare only between sites with like neighbours, and to about 0.03 electron. A positive imbalance makes Vzz more positive, but uneven p orbitals, which aren't counted, often outweigh it.", "The gradient at Pt is what is left of large parts that cancel.", "At Nb and Ge, a coarser mesh of k-points may change the gradient by up to a quarter, or by 0.04 × 10²¹ V/m² where it is small."]}, "run_times": {"this_property": ["r²SCAN single point with electric field gradients (12 atoms, 924 k-points): 54 s on 4 vCPUs (Intel Xeon).", "r²SCAN single point with electric field gradients on a coarser k-mesh as a check (12 atoms, 480 k-points): 49 s on 4 vCPUs (Intel Xeon).", "r²SCAN single point (12 atoms, 480 k-points): 16 s on 16 vCPUs (AMD EPYC).", "Together these used 11 vCPU-minutes."]}}